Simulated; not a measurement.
{"formula": "CaNi2Al3", "space_group": "Cmcm", "property": "Bader charges", "method": {"name": "r²SCAN, with Bader's analysis of the density", "program": "our DFT code", "known_error": "In our tests on over 100 crystals, our DFT code's and VASP's mean charges of an element differed by 0.01 e in the median, and by about 0.3 e at most, in perchlorates, where our DFT code's match a calculation with all the electrons."}, "notes": ["Sites are numbered by element in the order of the structure's list, and are given only where an element's atoms differ by 0.05 e or more.", "A Bader charge is not an oxidation state: in a salt it's usually smaller, and in an alloy it also counts how the atoms share the space.", "Our own script averages the atoms' charges, and gives any maximum of the density on a bond between two like atoms of a non-metal or metalloid to those atoms.", "Electrons between the atoms, as in an electride, count as an atom's unless the density has a maximum there."], "values": {"mean_charges_e": {"Ca": 1.33, "Ni": -2.39, "Al": 1.15}, "charges_of_unlike_sites_e": {"Al1": 1.26, "Al2": 1.09}, "mean_basin_volumes_Å3": {"Ca": 14.7, "Ni": 24.0, "Al": 12.0}}, "structure": {"cell": {"a": 9.966, "b": 7.777, "c": 5.102}, "sites": [["Ca", "4c", 0, 0.1537, 0.25], ["Ni", "8e", 0.2973, 0, 0], ["Al", "4c", 0, 0.5545, 0.25], ["Al", "8g", 0.1978, 0.7761, 0.25]], "relaxed_in": "r²SCAN", "starting_structure": "a calculated one from the Alexandria database"}, "ground_state": {"method": "r²SCAN", "program": "our DFT code", "energy_above_hull_meV_per_atom": 18, "magnetic_order": "none"}, "run_times": {"this_property": ["Our DFT code, r²SCAN single point with Bader charges (12 atoms, 480 k-points): 17 s on 16 vCPUs (AMD EPYC)."]}}